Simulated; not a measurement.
{"formula": "AgGa2Se4", "space_group": "P-42m", "property": "electric field gradients and quadrupole couplings", "method": {"name": "r²SCAN+rVV10", "program": "dft", "known_error": "In our tests on 74 crystals, 83 quadrupole couplings of various elements lay typically 10% from the measured ones, and within 25% four times in five, though small ones can be far off."}, "notes": ["The gradients are for atoms at rest. Vzz is the tensor's principal value of largest size. A coupling is the size of eQVzz/h, for the isotope's tabulated quadrupole moment Q (Stone, IAEA, INDC(NDS)-0833, 2021)."], "caution": "Some of these results are doubtful; see the notes after them.", "structure": {"cell": {"a": 5.284, "c": 6.237}, "sites": [["Ag", "1a", 0, 0, 0], ["Ga", "2f", 0.5, 0, 0.5], ["Se", "4n", 0.2726, 0.2726, 0.2574]], "relaxed_in": "r²SCAN+rVV10", "starting_structure": "a calculated one from the Alexandria database"}, "values": {"sites": {"Ag": {"Vzz_1e21_V_per_m2": -4.16, "asymmetry": 0.0}, "Ga": {"Vzz_1e21_V_per_m2": 1.76, "asymmetry": 0.05, "Vzz_axis": "at right angles to c", "isotope": "69Ga", "quadrupole_coupling_size_MHz": 7.26, "highest_NQR_line_MHz": 3.63}, "Se": {"Vzz_1e21_V_per_m2": 9.55, "asymmetry": 0.83}}}, "ground_state": {"method": "r²SCAN+rVV10", "program": "dft", "energy_above_hull_meV_per_atom": 61, "magnetic_order": "none"}, "notes_on_the_results": {"notes": ["Among the atoms of Ga, Vzz lies along 2 different directions.", "By Löwdin's projections, Ga's p orbital along the axis of Vzz holds 0.57 electrons, and the two across it 0.59 each on average. These counts move charge from anions to cations, so they compare only between sites with like neighbours, and to about 0.03 electron. In our tests an imbalance of under 0.2 electron followed the gradient poorly.", "At Ag and Se, a coarser mesh of k-points may change the gradient by up to a quarter, or by 0.04 × 10²¹ V/m² where it is small.", "Where the asymmetry is near 1, Vzz's sign and axis say little."]}, "run_times": {"this_property": ["r²SCAN+rVV10 single point with electric field gradients (7 atoms, 2,178 k-points): 20 s on 16 vCPUs (AMD EPYC).", "r²SCAN+rVV10 single point with electric field gradients (7 atoms, 1,008 k-points): 43 s on 4 vCPUs (AMD EPYC).", "r²SCAN+rVV10 single point (7 atoms, 490 k-points): 34 s on 4 vCPUs (AMD EPYC).", "Together these used 10 vCPU-minutes."]}}